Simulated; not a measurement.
{"formula": "SrEuCl2F2", "space_group": "P4mm", "property": "magnetic ground state among collinear orders", "method": {"name": "r²SCAN", "program": "dft", "known_error": "On compounds whose moments are Eu's in our tests, it told rightly whether a magnet has a net moment or is an antiferromagnet in 40 of 65, gave a net moment to 25 of the 51 antiferromagnets, and gave moments to all 6 that have no magnetic order. Its competing phases and elements may have used any of our builds. Put on one zero, their energies agreed within 0.13 meV per atom in nine of ten, but about one magnetic run in fifty ended in another state."}, "notes": ["The moments are spins alone, and a site's is that within a sphere whose radius is about 0.4 of its atom's shortest bond.", "r²SCAN can make the volume of a compound of divalent Eu 5% too small.", "r²SCAN puts europium's filled 4f states too high, so the real gap may be much wider than r²SCAN's."], "caution": "Some of these results are doubtful; see the notes after them.", "values": {"magnetic_order": "ferromagnetic", "kind_of_order_is_decided_in_this_method": false, "net_moment_μB_per_formula_unit": 7.0, "magnetisation_T": 0.69, "site_moments_μB": {"Eu": 6.77}, "list_of_orders": [{"order": "parallel spins", "energy_meV_per_magnetic_atom": 0}, {"order": "spins opposed in none of the Eu–Eu pairs at 4.11 Å, none at 5.81 Å and all at 6.98 Å", "energy_meV_per_magnetic_atom": 0.2}, {"order": "spins opposed in all of the Eu–Eu pairs at 4.11 Å, none at 5.81 Å and none at 6.98 Å", "energy_meV_per_magnetic_atom": 0.6}, {"order": "spins opposed in all of the Eu–Eu pairs at 4.11 Å, none at 5.81 Å and all at 6.98 Å", "energy_meV_per_magnetic_atom": 0.8}, {"order": "spins opposed in half of the Eu–Eu pairs at 4.11 Å, all at 5.81 Å and none at 6.98 Å", "energy_meV_per_magnetic_atom": 1.0}]}, "structure": {"cell": {"a": 4.106, "c": 6.98}, "sites": [["Sr", "1a", 0, 0, 0], ["Eu", "1b", 0.5, 0.5, 0.4053], ["Cl", "1a", 0, 0, 0.5536], ["Cl", "1b", 0.5, 0.5, 0.8445], ["F", "2c", 0.5, 0, 0.2008]], "relaxed_in": "r²SCAN", "starting_structure": "a calculated one from the Open Quantum Materials Database"}, "ground_state": {"method": "r²SCAN", "program": "dft", "energy_above_hull_meV_per_atom": 0}, "notes_on_the_results": {"notes": ["By their coarse meshes of k-points, the list's energies can be several meV off.", "The magnetic order is undecided, since the lowest states are too close to rank with confidence. One of them has opposed spins and no net moment, and the values are for another. The pairs that Cl bridges at over 140° are Eu–Cl–Eu at 5.81 Å (141°).", "This is the lowest state found from six collinear starts. The list's distances and energies, per Eu, are from rougher runs with fewer k-points, on the structure relaxed from parallel spins. With the full k-points, and relaxed only where that promised a gain, the best other state lies 0.2 meV per Eu higher. The gap depends on the order: in r²SCAN and on the same k-points, another state, with opposed spins and no net moment, has a gap that is 0.07 eV wider. In the rougher runs, an opposed order at +0.8 meV per Eu has a gap in r²SCAN that is 0.12 eV wider than parallel spins'. The list leaves out further states, from +1.1 up."]}}